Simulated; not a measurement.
{"formula": "La2Ir2Al3", "space_group": "C2/m", "property": "optical response and colour of a metal", "method": {"name": "r²SCAN", "program": "our DFT code", "known_error": "In our tests on 21 metals, its reflectance near 633 nm missed the measured one by 4 percentage points in the median, but by 19 to 28 in copper, TiN and AuAl₂, and in an earlier test by 38 in VN."}, "notes": ["The spectrum is that of independent particles, without local fields or spin–orbit coupling. The free electrons' damping isn't calculated, but taken as 0.1 eV. The transitions between bands are smeared by 0.1 eV, and their lifetimes, which would smooth peaks and dips, are left out.", "A reflectance is a flat surface's at normal incidence, and the colour is that of its mirror reflection in daylight. They and ε are means over polarisations. The film is free-standing and has that mean ε, and the sunlight is AM1.5G. The sphere is far smaller than the wavelength, and a value for a range is a mean over photon energy.", "r²SCAN misplaces the f levels of La, so the transitions from or to them are unreliable.", "The lowest plasmon is taken as the first energy at which ε₁ rises through zero with an ε₂ under 2, or under 5 if that zero is sharp. The strongest peak of energy loss can lie far higher. Over 8 eV ε₁ often grazes zero, so the plasmon can be many eV wide, and another zero could have counted. Its energy hasn't been tested against measurement."], "structure": {"cell": {"a": 10.888, "b": 4.156, "c": 7.372, "beta": 118.45}, "sites": [["La", "4i", 0.36, 0, 0.2357], ["Ir", "4i", 0.3696, 0, 0.7924], ["Al", "2a", 0, 0, 0], ["Al", "4i", 0.153, 0, 0.4329]], "relaxed_in": "r²SCAN", "starting_structure": "a calculated one from the Alexandria database"}, "values": {"unscreened_plasma_energy_of_free_electrons_eV": 3.75, "least_unscreened_plasma_energy_over_polarisations_eV": 2.77, "polarisation_of_plasmon_and_onset": "in the direction in which the crystal conducts best", "lowest_plasmon_eV": 13.81, "interband_onset_eV": null, "reflectance_percent": {"450 nm": 46, "550 nm": 46, "633 nm": 52, "650 nm": 52}, "permittivity_at_633_nm": {"ε1": -1.4, "ε2": 15}, "interband_ε2": {"0.5 eV": 50, "0.75 eV": 43, "1 eV": 33, "1.25 eV": 26, "1.5 eV": 20, "2 eV": 14, "3 eV": 14, "5 eV": 7.6}, "plasmonic_quality_−ε1/ε2_at_633_nm": 0.09, "colour_CIELAB": {"L*": 74, "a*": 4, "b*": 2, "C*": 4}, "sunlight_absorbed_by_an_opaque_piece_percent": 44, "daylight_through_a_10_nm_film_percent": 33, "width_of_hyperbolic_range_eV": 0.0, "absorption_of_a_small_sphere_in_water_um2_per_um3": {"400 to 700 nm": 17, "700 to 1350 nm": 6.1}, "mean_interband_ε2_from_800_to_2500_nm": 33}, "ground_state": {"method": "r²SCAN", "program": "our DFT code", "energy_above_hull_meV_per_atom": 15, "magnetic_order": "none"}, "repeats": [{"of": "a metal's optical spectrum", "report": ["Where the record gives no value, any figure that this repeat has for it isn't a value either.", "Optical spectrum by independent particles, in VASP with r²SCAN, on the structure that r²SCAN relaxed in our DFT code, without local fields or spin–orbit coupling. It takes from our DFT code what the highest bands add to ε₁. The free electrons' damping isn't calculated, but taken as 0.1 eV. VASP smears the transitions by 0.25 eV, against 0.1 in our DFT code, so more of the lowest ones' absorption can show at 0.5 eV.", "The free electrons' plasma energy is 3.80 eV (4.7 along b, 3.7 at 3° from c and 2.8 nearly perpendicular to the bc plane). The plasmon is given for light polarised in the direction in which the crystal conducts best. With the other transitions, the lowest plasmon lies at 13.84 eV, where that polarisation's ε₁ rises through zero and ε₂, with the free electrons' part, is 0.88.", "The transitions between bands give a mean ε₂ of 58 at 0.5 eV, 33 at 1 eV, 14 at 2 eV, 14 at 3 eV and 7.7 at 5 eV. For light polarised in the direction in which the crystal conducts best, their ε₂ is already over 1 at 0.3 eV, the lowest energy that is looked at, so no onset is given. A clear window, in which it stays under 1 just above the plasmon, is looked for only where the plasmon lies under 5 eV.", "At 633 nm (1.96 eV) the mean ε is −1.4 + 15i, so that −ε₁/ε₂ is 0.10, and a flat surface reflects 52%, as a mean over polarisations. By axis, ε is −8.3 + 15i along b, 0.57 + 13i at 31° from a and 3.4 + 17i at 59° from c. With the polarisation, the reflectance runs from 45 to 62%, a contrast of 17 points.", "It reflects 46% at 450 nm, 47% at 550 nm and 53% at 650 nm. In daylight that is a lightness L* of 75, with a* = 3 (red is positive and green negative) and b* = 2 (yellow is positive and blue negative), for a chroma of 4.", "An opaque piece absorbs 44% of sunlight (AM1.5G), and a free film 10 nm thick, with its ε averaged over directions, would pass 32% of daylight.", "A sphere of it in water, far smaller than the wavelength, has a cross-section for absorption, in μm² for each μm³, of 17 from 400 to 700 nm and 5.9 from 700 to 1350 nm, as means over photon energy. It has no strong, clear peak between 0.5 and 5 eV, but rises to 63 by 5 eV. The sphere's plasmon needs ε₁ near −3.5 and a small ε₂.", "From 800 to 2500 nm the transitions between bands give a mean ε₂ of 35. Within that range their ε₂ is 58 at 0.5 eV, 44 at 0.75 eV, 33 at 1 eV, 26 at 1.25 eV and 21 at 1.5 eV.", "From 0.38 eV to 4.85 eV, ε₁ is negative for one polarisation and positive for another, and that is the widest of several such stretches. But to count as hyperbolic it has to be larger in size than ε₂ in both, and no such range is 0.05 eV wide. Within that stretch it comes nearest at 2.34 eV, where ε is −3.8 + 12i along b and 5.0 + 16i nearly perpendicular to the bc plane.", "These values are from the mean of the spectra on several k-meshes, whose plasma energies are 3.7, 3.8 and 3.9 eV."]}], "notes_on_the_results": {"notes": ["The free electrons' plasma energy is 3.75 eV (4.6 along b, 3.7 at 3° from c and 2.8 nearly perpendicular to the bc plane). The plasmon is given for light polarised in the direction in which the crystal conducts best. With the transitions between bands, the lowest plasmon lies at 13.81 eV, where that polarisation's ε₁ rises through zero and ε₂, with the free electrons' part, is 0.87.", "For light polarised in the direction in which the crystal conducts best, the ε₂ of the transitions between bands is already over 1 at 0.3 eV, the lowest energy that is looked at, so no onset is given. A clear window, in which it stays under 1 just above the plasmon, is looked for only where the plasmon lies under 5 eV.", "At 633 nm, by axis, ε is −8.6 + 15i along b, 0.50 + 12i at 26° from c and 3.9 + 17i at 55° from a. Depending on the polarisation, the reflectance runs from 45 to 63%, a contrast of 18 points.", "The absorption of a small sphere of it in water has no strong, clear peak between 0.5 and 5 eV, but rises to 64 μm² per μm³ by 5 eV. The sphere's plasmon needs ε₁ near −3.5 and a small ε₂.", "From 1.38 eV to 4.75 eV, ε₁ is negative for one polarisation and positive for another, and that is the widest of several such stretches. But to count as hyperbolic it has to be larger in size than ε₂ in both, and no such range is 0.05 eV wide. Within that stretch it comes nearest at 2.33 eV, where ε is −3.7 + 11i along b and 4.9 + 15i perpendicular to the bc plane."]}, "run_times": {"this_property": ["Our DFT code, r²SCAN single point with independent-particle optics (7 atoms, 450 k-points, 111 bands, k·p interpolation between the k-points): 2.2 min on 4 vCPUs (AMD EPYC)."]}}